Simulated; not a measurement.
{"fragment": "MoCl", "formula": "MoCl", "covered_by": "N*, 8 in the cell, or 7.1 a nm²", "face": "Mo(110)", "about": "Part of a network of reactions for the thermal atomic layer deposition of Mo on itself. The slab was cut from the crystal at rev-vdW-DF2's lattice (a = 3.149 Å), and is 6.7 Å thick, with its lowest 50% of atoms held. In rev-vdW-DF2's tests of this slab with Cl, CO and an adatom, a finer k-mesh than the energies' moved an energy of adsorption by up to 0.03 eV (1.5%), a wider cell (where the site was the same) by 0.02 eV (0.8%), and more held layers by 0.02 eV (0.9%), where the percentages are of those energies' mean size. ", "method": "Plane-wave PAW DFT in our DFT code. rev-vdW-DF2 made the structures and vibrations, from starts that learned potentials proposed, and r²SCAN+rVV10, optB88-vdW and RPBE are single points on those structures. optB88-vdW is close kin to rev-vdW-DF2, so their agreement shows little. RPBE has no dispersion, so it binds large fragments too weakly, to the slab and to each other. A star marks what is adsorbed. Energies are electronic, with no zero-point energy unless they say so. PET-MAD ran with D3 dispersion. The slab is Mo64, with its lowest 32 atoms held, in a cell of 1.12 nm² by 25 Å, with a dipole correction. Its k-mesh is 2×2 shifted for structures and 3×3 for energies, which are extrapolated from a Gaussian smearing of 0.2 eV. Each energy had a search for lower electronic states. rev-vdW-DF2's also tested for a magnet, and the other methods have spin only where it found one. In a bond or a structure the slab's atoms are marked (s) and the layer's (l), and z is from the slab's highest atom under the layer alone. Atoms count as bonded within 1.22 times the sum of their covalent radii plus 0.1 Å, and hollows of different stacking aren't told apart. Wavenumbers are with the slab held still, so by the reduced mass the stretch of a bond to one of its atoms is too low, by up to about half where that atom is much the lighter. The layer is held still too, so the stretch of a heavy atom's bond to one of its light atoms can be several times too low. The layer's copies are spectators, and whatever the equation names is added to them. Every structure has that same count, which stay whole on the slab but are arranged anew, and its energy is taken against the layer alone, as its own search arranged it, which needn't be the lowest way. What is added can squeeze the spectators into the rest of a small cell, which can cost more than on a wide face at this coverage. Only a metal atom that is added, bare or in a complex, may bond to spectators, and not if one of its ligands is their like. Any other bond to one counts as another species, and so as another step. Whether such a layer would form, or last at a process's temperature, isn't tested here.", "the_layer_alone_in_rev-vdW-DF2": {"copies_by_their_bonds": {"N to 3 Mo": 6, "N to 4 Mo": 2}}, "known_errors": ["Against 9 binding energies of H, O and small molecules on Ru, Rh and Ir, derived from measurements, the mean absolute error was 0.33 eV (29% of the mean size) in rev-vdW-DF2, 0.49 (43%) in r²SCAN+rVV10, 0.33 (29%) in optB88-vdW and 0.29 (25%) in RPBE. In rev-vdW-DF2, all of them were too strong. RPBE's error is mostly that of NH₃ and two alkanes, which it binds too weakly or not at all. In rev-vdW-DF2, 7 differences between them of over 0.2 eV (0.61 on average) were 25% off, and 100% had the right sign. So rev-vdW-DF2 missed our pass mark (0.2 eV and 25%, with differences under 50% off and 85% right in sign). Trends between faces are barely tested. No measured case had a halogen, a precursor or a large ligand, or was on Mo or a compound.", "In all 26 whole reactions that were checked against tabulated enthalpies (of metal halides, carbonyls and RuO₄), all four methods put the way from the gaseous precursor to the film too far uphill, by a mean 1.6 to 1.9 eV a molecule (47% to 57% of the mean size). Their spread doesn't show this error, and how it's shared among the steps is unknown.", "That check is of clean faces. Among spectators only two values were checked, water's binding among O on Ru and CO's barrier to burning among O on Rh (with 0.44 of a layer, against the measured 0.5), and the mean absolute error was 0.18 eV (20% of the mean size) in rev-vdW-DF2, 0.33 (37%) in r²SCAN+rVV10, 0.18 (21%) in optB88-vdW and 0.27 (30%) in RPBE. These are too few for a pass.", "A lower arrangement may exist. A fragment that is no step's reactant has seldom had such a start.", "Of 161 random states and tops on covered faces, a search twice as long from another seed found one lower by over 0.1 eV for 29 (18%), by 1.12 eV at most, and only a higher one for 25. It found one for 1 of the 2 that had none.", "In 14 random cases with no spin in the narrower cells, VASP's r²SCAN+rVV10 gave the saddles' heights over their two ends within 0.008 eV of this program's on average (1.0% of their mean size), and 0.04 eV at worst."], "search": "The learned potential PET-MAD relaxed 56 starts, and then 32 changes to the lowest. One more had DFT's state on the clean face, held while the spectators settled. Another learned potential relaxed the lowest again. DFT relaxed 5 of the proposed structures.", "reaction": "Mo(solid) + HCl(g) → MoCl* + 0.5 H2(g)", "its_energy_eV": {"covered": {"rev-vdW-DF2": -0.98, "r²SCAN+rVV10": -0.96, "optB88-vdW": -1.08, "RPBE": -0.77, "range": "0.31 eV, 33% of their mean size (0.12 eV without RPBE)", "signs": "agree"}, "clean": {"rev-vdW-DF2": -0.73, "r²SCAN+rVV10": -0.8, "optB88-vdW": -0.87, "RPBE": -0.45}}, "rise_from_the_clean_face_eV": {"rev-vdW-DF2": -0.25, "r²SCAN+rVV10": -0.15, "optB88-vdW": -0.22, "RPBE": -0.32, "range": "0.17 eV, 72% of their mean size (0.10 eV without RPBE)", "signs": "agree"}, "in_rev-vdW-DF2": {"bonded": "Mo to 3 Mo; Mo to a spectator's N (×2)", "bonded_on_the_clean_face": "Mo to 4 Mo; Cl to 1 Mo", "bonds_to_the_slab_Å": {"Mo1–Mo(s)": [2.67, 2.73, 2.75]}, "own_bonds_Å": {"Mo1–Cl2": 2.27}, "bader_charge_e": 0.76, "bader_charges_e": {"Mo1": 1.29, "Cl2": -0.53}, "work_function_eV": {"the_layer_alone": 5.34, "with_it": 5.29}, "wavenumbers_cm-1": "38 47 153 222 256 416", "to_the_nearest_spectators_Å": ["Mo1–N(l) 1.91", "Mo1–N(l) 1.92", "Mo1–N(l) 3.80"], "structure_Å": "Mo1 0.00 0.00 2.13; Cl2 -0.01 -1.09 4.12; Mo(s) -1.47 -0.78 0.04; Mo(s) 1.18 -1.06 -0.10; Mo(s) 0.12 1.67 -0.06; N(l) -1.39 0.97 1.27; N(l) 1.56 0.63 1.20; N(l) -2.57 -2.35 0.61"}, "run_times": ["a search for a fragment's layers with the learned potential PET-MAD (86 atoms): 2,232 s on 16 vCPUs (AMD EPYC).", "anneals by molecular dynamics, and relaxations with a learned potential, and not DFT (72 atoms): 93 s on one shared H100.", "relaxations with a learned potential, and not DFT, 2 runs (72 to 74 atoms): 2 s each on one shared H100.", "rev-vdW-DF2 relaxation of a slab in our DFT code, 9 runs (72 to 74 atoms): 46 to 271 s each on 16 vCPUs (AMD EPYC, Intel Xeon).", "rev-vdW-DF2 single point on a slab in our DFT code, with a search for lower electronic states, 4 runs (72 to 74 atoms): 85 to 920 s each on 16 vCPUs (AMD EPYC, Intel Xeon).", "a search for a fragment's poses with the learned potential PET-MAD (66 atoms): 80 s on 16 vCPUs (AMD EPYC).", "a search for a fragment's poses among spectators with the learned potential PET-MAD (74 atoms): 181 s on 16 vCPUs (AMD EPYC).", "a search for spectators' places around a held fragment with the learned potential PET-MAD (74 atoms): 121 s on 16 vCPUs (AMD EPYC).", "r²SCAN+rVV10 single point on a slab in our DFT code, with a search for lower electronic states, 2 runs (72 to 74 atoms): 176 to 210 s each on 16 vCPUs (AMD EPYC, Intel Xeon).", "optB88-vdW single point on a slab in our DFT code, with a search for lower electronic states, 2 runs (72 to 74 atoms): 80 to 127 s each on 16 vCPUs (AMD EPYC, Intel Xeon).", "RPBE single point on a slab in our DFT code, with a search for lower electronic states, 2 runs (72 to 74 atoms): 41 to 45 s each on 16 vCPUs (AMD EPYC).", "rev-vdW-DF2 force constants of an adsorbate by finite differences in our DFT code (74 atoms): 189 s on 16 vCPUs (AMD EPYC)."]}